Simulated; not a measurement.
{"formula": "Sr3Pd3Zn2", "space_group": "Cmcm", "property": "plasma frequency and Fermi velocity", "method": {"name": "r²SCAN", "program": "The DFT code and BoltzTraP2 26.3.1", "known_error": "In our tests on 28 metals, its plasma frequencies missed the measured ones by 13% in the median and were mostly too high, most of all in the magnets Fe and FeSn, at 1.7 and 2.6 times the measured."}, "notes": ["BoltzTraP2 interpolated the bands from 1831 irreducible k-points. The sums over the Fermi surface are at 300 K, without spin–orbit coupling. The plasma frequency is Drude's, unscreened. All electrons are taken to have one mean free path λ, which isn't calculated. Correlations that make electrons heavier are left out."], "values": {"plasma_frequency_eV": 3.28, "rms_fermi_velocity_1e5_m_per_s": 4.93, "resistivity_times_mean_free_path_1e-16_ohm_m2": 24.4, "lowest_plasma_frequency_eV": 2.53, "highest_plasma_frequency_eV": 3.82, "resistivity_times_mean_free_path_along_best_axis_1e-16_ohm_m2": 19.0, "resistivity_times_mean_free_path_along_worst_axis_1e-16_ohm_m2": 40.6}, "structure": {"cell": {"a": 4.463, "b": 11.316, "c": 15.014}, "sites": [["Sr", "4c", 0, 0.131, 0.25], ["Sr", "8f", 0, 0.4149, 0.1076], ["Pd", "4c", 0, 0.8188, 0.25], ["Pd", "8f", 0, 0.118, 0.0379], ["Zn", "8f", 0, 0.2866, 0.5895]], "relaxed_in": "r²SCAN", "starting_structure": "a calculated one from the Alexandria database"}, "ground_state": {"method": "r²SCAN", "program": "dft", "energy_above_hull_meV_per_atom": 20, "magnetic_order": "none"}, "notes_on_the_results": {"notes": ["The plasma frequency is 3.82 eV along c, 3.35 along a and 2.53 along b, with a root mean square of 3.28. On their own k-mesh, these sums have 0.40 states per eV and atom at the Fermi level.", "The resistivity times λ is 19.0 × 10⁻¹⁶ Ω m² along c, 21.9 along a and 40.6 along b, with a harmonic mean of 24.4."]}, "run_times": {"this_property": ["r²SCAN single point with band energies, 10 runs (16 atoms, 180 k-points): from 19 s (bands at 50 k-points) to 81 s (bands at 916 k-points) on 16 vCPUs (AMD EPYC), summing to 9.8 min.", "BoltzTraP2, band interpolation and Boltzmann transport, 5 runs (16 atoms, 8 bands): from 3 s (50 irreducible k-points) to 34 s (1,831 irreducible k-points) on 4 vCPUs (AMD EPYC), summing to 55 s.", "Together these used 2.7 vCPU-hours."]}}